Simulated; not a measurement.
{"formula": "NiRhZnIn", "space_group": "Pmmm", "property": "orbital make-up of the electronic states", "method": {"name": "r²SCAN, with Löwdin's projections of the states", "program": "our DFT code", "known_error": "In our tests on 61 crystals, our DFT code and VASP agreed within 0.05 eV on a centre and 1 point on a share nine times in ten, but another choice of orbitals often changes a share by 10 to 60% of itself, and typically moves a centre by 0.1 eV, or by 0.3 for an early metal's d and 0.7 for a metal's p."}, "notes": ["Our DFT code projects the states on free atoms' orbitals, made orthogonal by Löwdin's method, and our own script averages over energy, so counts and shares are approximate.", "A shell's centre is the mean energy of the middle 80% of its filled states, over all its element's atoms, and its marks are the means around their 10% and 90% points. Its count includes its share of the bonds, so a formally empty shell has one too.", "In our tests against measurement (in arXiv:1505.05245 and arXiv:2007.11150), r²SCAN put the d states of Zn and Cd 1.6 to 3.2 eV too high.", "Energies are from the Fermi level, and states are counted down to −12 eV, or −17 for Zn 3d, In 5s and In 5p. A shell may have gaps between its marks, so its centre is a mean and needn't be a level. Weight in a distant band can pull a mark far out, and the centre too.", "Densities of states are of both spins, and are converged to about 5%, except beside narrow peaks and in dips. Those at the Fermi level are averaged over about 0.1 eV, so beside a steep edge they take in its tail.", "The rest of the states lies in shells that aren't named, such as most elements' outer s, or in no orbital, as between the atoms. Most metals' empty p shells aren't projected on, so their neighbours' counts and shares take in part of that weight.", "These states are calculated without spin–orbit coupling, which would split In 5p."], "structure": {"cell": {"a": 3.377, "b": 4.053, "c": 4.163}, "sites": [["Ni", "1a", 0, 0, 0], ["Rh", "1g", 0, 0.5, 0.5], ["Zn", "1d", 0.5, 0, 0.5], ["In", "1f", 0.5, 0.5, 0]], "relaxed_in": "r²SCAN", "starting_structure": "a calculated one from the Alexandria database"}, "values": {"filled_shells": {"Ni 3d": {"electrons_per_atom": 9.0, "centre_eV": -1.57, "lower_mark_eV": -3.0, "upper_mark_eV": -0.9}, "Rh 4d": {"electrons_per_atom": 8.6, "centre_eV": -2.48, "lower_mark_eV": -4.6, "upper_mark_eV": -1.0}, "Zn 3d": {"electrons_per_atom": 10.0, "centre_eV": -7.35, "lower_mark_eV": -7.6, "upper_mark_eV": -6.8}, "In 5s": {"electrons_per_atom": 1.2, "centre_eV": -6.86, "lower_mark_eV": -9.2, "upper_mark_eV": -3.2}, "In 5p": {"electrons_per_atom": 2.5, "centre_eV": -4.12, "lower_mark_eV": -7.6, "upper_mark_eV": -1.3}}, "states_at_the_fermi_level_per_eV_per_atom": 0.25, "mean_states_per_eV_per_atom_in_ranges_from_the_fermi_level": {"−1.5 to 0 eV": 1.33, "−0.3 to 0 eV": 0.29, "0 to 0.3 eV": 0.25, "0 to 1.5 eV": 0.37}, "shares_at_the_fermi_level_percent": {"Rh 4d": 34, "Ni 3d": 25, "In 5p": 20, "In 5s": 5, "Zn 3d": 1, "the rest": 16}, "states_at_the_fermi_level_per_eV_per_atom_of_its_element": {"Ni 3d": 0.25, "Rh 4d": 0.33, "Zn 3d": 0.008, "In 5s": 0.045, "In 5p": 0.19}}, "ground_state": {"method": "r²SCAN", "program": "our DFT code", "energy_above_hull_meV_per_atom": 65, "magnetic_order": "none"}, "repeats": [{"of": "the analysis of the shells", "report": ["Our own script projected VASP's r²SCAN states of our DFT code's structure on free atoms' orbitals, made orthogonal by Löwdin's method, so counts and shares are approximate.", "Filled states per atom, of the shells that this analysis covers, with their centre, and in brackets their mean energies around the 10% and the 90% mark: Ni 3d, 9.0 electrons at −1.56 eV (−3.02 to −0.90); Rh 4d, 8.6 electrons at −2.48 eV (−4.58 to −0.95); Zn 3d, 10.0 electrons at −7.36 eV (−7.58 to −6.87); In 5s, 1.2 electrons at −6.85 eV (−9.19 to −3.18); In 5p, 2.5 electrons at −4.14 eV (−7.61 to −1.32).", "Energies are from the Fermi level, and states are counted down to −12 eV, or −17 for Zn 3d, In 5s and In 5p. A shell may have gaps between its marks, and a little weight in a distant band can pull either one far out."]}, {"of": "the analysis of the Fermi level", "report": ["Our own script projected VASP's r²SCAN states of our DFT code's structure on free atoms' orbitals, made orthogonal by Löwdin's method, so counts and shares are approximate.", "States at the Fermi level, per eV and per atom of each element: Ni 3d 0.252, Rh 4d 0.335, Zn 3d 0.007, In 5s 0.046 and In 5p 0.194. So the states there are 25% Ni 3d, 34% Rh 4d, 1% Zn 3d, 5% In 5s, 20% In 5p and 16% in other orbitals.", "All the states, of both spins, per eV and atom: 0.248 at the Fermi level. Below it they average 0.289 over 0.3 eV and 1.339 over 1.5 eV, and above it 0.254 and 0.367.", "Within 1.5 eV of the Fermi level, and averaged over about 0.1 eV, that density is highest (3.04) at −1.25 eV, and stays above half of that from −1.58 to −0.93 eV, which reaches beyond those 1.5 eV. It is lowest (0.24) at +0.05 eV."]}], "notes_on_the_results": {"notes": ["Within 1.5 eV of the Fermi level the density of states, per eV and atom and averaged over about 0.1 eV, is highest (3.02) at −1.25 eV. It stays above half of that from −1.58 to −0.93 eV, which reaches beyond those 1.5 eV. Within 1.5 eV of the Fermi level it is lowest (0.24) at +0.05 eV."]}, "run_times": {"this_property": ["Our DFT code, r²SCAN single point with density of states (4 atoms, 891 k-points, 4,864-point k-mesh for the density of states): 38 s on 4 vCPUs (AMD EPYC)."]}}